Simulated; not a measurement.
{"formula": "LiCePo2", "space_group": "R-3m", "property": "refractive index and optical absorption", "method": {"name": "r²SCAN+rVV10 by independent particles, moved to HSE06's gap, without excitons, local fields, phonons or spin–orbit coupling", "program": "dft", "known_error": "We have no test on magnets, and in our tests on 54 other crystals with direct gaps over 1.2 eV, it missed the refractive index measured below the gap by 3% on average."}, "notes": ["In a magnet one shift for all transitions is crude, and those within an ion's own shell, which colour many such crystals, are missing. With Po, spin–orbit coupling could lower the edge by anything from almost nothing to about 1.2 eV, and no value from this spectrum is corrected for that. If p, d or f levels of Po form a band edge, spin–orbit coupling mixes them, which can brighten a weak or forbidden transition, though not one that parity forbids. r²SCAN+rVV10 misplaces the f levels of Ce, so the transitions from or to them are unreliable.", "Spin–orbit coupling, which is left out, splits a partly filled f shell, and may change the gap and this spectrum markedly.", "The onsets share the error of HSE06's gap. We have no test on such magnets, and in our tests on 44 magnetic insulators of 3d metals HSE06 missed the measured gap by 0.7 eV on average.", "The remaining notes are on the crystal's structure and ground state.", "One compound that might be among its lowest competing phases, Ce₁₀Po₁₉ (structure by analogy, space group P4_2/n, with 58 atoms in its primitive cell), went uncalculated, so the energy above the hull may be too low.", "Nearly all the compounds of Po from which the hull is built are copies of like elements' compounds, so a missing competing phase is likelier than usual.", "r²SCAN leaves the 4f electron of trivalent Ce at the Fermi level, which can make an insulator a metal. A partly filled 4f shell has several states in r²SCAN, and a calculation can end in one that is up to 0.1 eV per atom above the lowest.", "With spin–orbit coupling a gap in r²SCAN+rVV10 is usually too narrow, so it needn't be nearer the real one than the gap without.", "r²SCAN+rVV10 can choose the wrong magnetic order, or give one to a crystal that really has none."], "caution": "Some of these results are doubtful; see the notes after them.", "structure": {"cell": {"a": 4.588, "c": 21.631}, "sites": [["Li", "3a", 0, 0, 0], ["Ce", "3b", 0, 0, 0.5], ["Po", "6c", 0, 0, 0.255]], "relaxed_in": "r²SCAN+rVV10", "starting_structure": "a guess, made by putting other elements into another crystal's structure, with its cell estimated from like compounds, by learned potentials and a fit to DFT's volumes"}, "values": {"refractive_index_at_long_wavelengths": 2.91, "electronic_permittivity": 8.47, "refractive_index_at_589_nm": 3.57, "refractive_index_at_589_nm_by_polarisation": {"across c": 3.64, "along c": 3.44}, "birefringence_at_long_wavelengths": 0.104, "birefringence_at_589_nm": 0.219, "abbe_number": null, "onset_of_direct_absorption_at_1_per_μm_eV": 1.99, "onset_above_band_gap_eV": 0.62, "onset_of_direct_absorption_at_10_per_μm_eV": 2.33, "direct_absorption_at_589_nm_per_μm": 2.8, "efficiency_of_an_ideal_solar_cell_0.5_μm_thick_by_direct_absorption_percent": 20.2}, "ground_state": {"method": "r²SCAN+rVV10", "program": "dft", "energy_above_hull_meV_per_atom": 1, "magnetic_order": "antiferromagnetic"}, "notes_on_the_results": {"notes": ["Every transition is moved up by 0.39 eV, which makes the least direct gap 1.37 eV, as in HSE06. That is also its band gap.", "The transition across r²SCAN+rVV10's least direct gap is weak: its Kane energy 2|p|²/m is 0.04 eV, as a mean over polarisations (0.04 across c and 0.03 along c). That is summed over the 2 transitions within about 0.03 eV of the lowest. The first transition at that point whose mean Kane energy is 1 eV or more lies 1.30 eV higher.", "Direct absorption that is under 1 per μm, but can still matter in a thick piece, begins at the least direct gap of 1.37 eV.", "The polarisations' onsets lie close together: their spread, from where one reaches 1 per μm to where all do, is 0.03 eV.", "Up to 8 eV, the mean ε₂, smoothed by 0.1 eV, has peaks of 13 at 3.2 eV and 14 at 5.3 eV.", "Light of 589 nm lies above the direct gap, so the index there is the real part of a complex one, which we haven't tested and which can change fast with the wavelength. The mean index rises by 0.3797 from 656 to 486 nm, for an Abbe number of 6.8, which doesn't count, since the crystal absorbs at or near those wavelengths.", "Sunlight (AM1.5G) offers 34.0 mA/cm² above the band gap of 1.37 eV, of which a film 500 nm thick on a mirror, with no reflection at its front, absorbs 20.7. With only the radiative loss of a perfect absorber with that gap, a film's efficiency would be 20.2%.", "The order of its spins splits polarisations that the given structure makes alike, so the spread of the onsets is unsure, and the birefringence may owe something to that order.", "The remaining notes are on the crystal's structure and ground state.", "Beside the open 4f shell of trivalent Ce, the gap in r²SCAN+rVV10 usually opens at the 4f levels, and one of this size was typically a third of HSE06's in our tests."]}, "run_times": {"this_property": ["HSE06 single point with band energies, 2 runs (8 atoms, 45 k-points, bands at 8 k-points, spin-polarised): 6.0 to 13 min each on 16 vCPUs (Intel Xeon).", "PBEsol+U single point, with its SCF unconverged (8 atoms, 12 k-points, spin-polarised): 43 s on 4 vCPUs (Intel Xeon).", "PBEsol+U single point, 2 runs (8 atoms, 12 k-points, spin-polarised): 13 to 47 s each on 4 vCPUs (Intel Xeon).", "PBEsol+U search for the lowest filling of the orbitals (8 atoms, 12 k-points, spin-polarised, light settings): 32 s on 4 vCPUs (AMD EPYC).", "r²SCAN+rVV10 single point with independent-particle optics, 2 runs (8 atoms, 160 k-points, spin-polarised): 70 s (1 k-point for the optics, 38 empty bands) and 20 min (70 empty bands, k·p interpolation between the k-points) on 16 vCPUs (Intel Xeon).", "Together these used 11 vCPU-hours."]}}